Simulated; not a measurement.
{"formula": "In7S10", "space_group": "R32", "property": "electric field gradients and quadrupole couplings", "method": {"name": "r²SCAN+rVV10", "program": "dft", "known_error": "In our tests on 74 crystals, 83 quadrupole couplings of various elements lay typically 10% from the measured ones, and within 25% four times in five, though small ones can be far off."}, "notes": ["The gradients are for atoms at rest. Vzz is the tensor's principal value of largest size. A coupling is the size of eQVzz/h, for the isotope's tabulated quadrupole moment Q (Stone, IAEA, INDC(NDS)-0833, 2021). A site's number counts its element's sites in the structure's order.", "Spin–orbit coupling is left out, which can move the gradients at and beside In. In our tests it moved some heavy elements' by next to nothing, and Bi's in Bi₂Se₃ by over half.", "The remaining notes are on the crystal's structure and ground state.", "The gap in r²SCAN+rVV10 is typically 20 to 30% too narrow, by our tests."], "values": {"sites": {"In1": {"Vzz_1e21_V_per_m2": -12.2, "asymmetry": 0.0, "Vzz_axis": "along c (towards a neighbouring In)", "isotope": "115In", "quadrupole_coupling_size_MHz": 228, "highest_NQR_line_MHz": 38.0}, "In2": {"Vzz_1e21_V_per_m2": 12.1, "asymmetry": 0.72, "Vzz_axis": "at 85° to its shortest bond (to S)", "isotope": "115In", "quadrupole_coupling_size_MHz": 226, "highest_NQR_line_MHz": 36.0}, "In3": {"Vzz_1e21_V_per_m2": -10.8, "asymmetry": 0.54, "Vzz_axis": "towards a neighbouring S", "isotope": "115In", "quadrupole_coupling_size_MHz": 202, "highest_NQR_line_MHz": 32.9}, "S1": {"Vzz_1e21_V_per_m2": -6.42, "asymmetry": 0.0, "isotope": "33S", "quadrupole_coupling_size_MHz": 10.8, "highest_NQR_line_MHz": 5.38}, "S2": {"Vzz_1e21_V_per_m2": -14.9, "asymmetry": 0.3, "isotope": "33S", "quadrupole_coupling_size_MHz": 25.0, "highest_NQR_line_MHz": 12.7}, "S3": {"Vzz_1e21_V_per_m2": -14.8, "asymmetry": 0.4, "isotope": "33S", "quadrupole_coupling_size_MHz": 24.9, "highest_NQR_line_MHz": 12.7}, "S4": {"Vzz_1e21_V_per_m2": -5.32, "asymmetry": 0.34, "isotope": "33S", "quadrupole_coupling_size_MHz": 8.93, "highest_NQR_line_MHz": 4.55}, "S5": {"Vzz_1e21_V_per_m2": -6.64, "asymmetry": 0.17, "isotope": "33S", "quadrupole_coupling_size_MHz": 11.1, "highest_NQR_line_MHz": 5.6}}}, "structure": {"cell": {"a": 13.329, "c": 17.435}, "sites": [["In", "6c", 0, 0, 0.0782], ["In", "18f", -0.0034, 0.5718, 0.7475], ["In", "18f", 0.0937, 0.8954, 0.27], ["S", "6c", 0, 0, 0.3274], ["S", "9d", 0.3963, 0, 0], ["S", "9e", 0.8336, 0, 0.5], ["S", "18f", 0.0342, 0.5759, 0.3948], ["S", "18f", 0.0482, 0.1934, 0.1324]], "relaxed_in": "r²SCAN+rVV10", "starting_structure": "a guess, made by putting other elements into another crystal's structure, and relaxing or resizing it with learned potentials"}, "ground_state": {"method": "r²SCAN+rVV10", "program": "dft", "energy_above_hull_meV_per_atom": 64, "magnetic_order": "none"}, "notes_on_the_results": {"notes": ["By Löwdin's projections, In1's p orbital along the axis of Vzz holds 0.69 electrons, and the two across it 0.47 each on average; In2's p orbital along the axis of Vzz holds 0.45 electrons, and the two across it 0.52 each on average; In3's p orbital along the axis of Vzz holds 0.54 electrons, and the two across it 0.49 each on average. These counts move charge from anions to cations, so they compare only between sites with like neighbours, and to about 0.03 electron. In our tests such counts followed large changes of a gradient, but not always those of about 10%."]}, "run_times": {"this_property": ["r²SCAN+rVV10 single point with electric field gradients (34 atoms, 54 k-points): 29 s on 16 vCPUs (AMD EPYC).", "r²SCAN+rVV10 single point (34 atoms, 54 k-points): 37 s on 16 vCPUs (AMD EPYC).", "Together these used 18 vCPU-minutes."]}}